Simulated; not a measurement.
{"material": "amorphous SiO₂/largely crystalline HfO₂ with an oxide layer of 50% Ba and 50% Po", "family": "dipole layers between amorphous silica and largely crystalline hafnia", "design": {"dopant": "Ba", "codopant": "Po", "share": 50}, "added_cations_1e14_per_cm2": {"Ba": 3.63, "Po": 3.63}, "method": "Learned potentials made this structure. NEP89 quenched the two films, and PET-MAD relaxed them, and then, with every mass set to 25 u, melted the middle of the stack at 5000 K, held it at 3200 K for 4.5 ps, cooled it to 1400 K in 9 ps and then to 100 K, and relaxed it. r²SCAN at 500 eV (PAW, Γ point, dipole correction) then relaxed it for up to 12 steps, towards 0.12 eV/Å. Atoms tagged 0 stayed where the potentials put them, and those tagged 2 moved as one body. The undoped stacks' and crystalline oxides' values were calculated beforehand in the DFT code, with the same PAW files. A threshold shift is the vacuum step of a blank, which is the same stack with a layer of HfO₂, less this stack's.", "check_against_measurements": "This method missed its check: for six elements, differences between mean shifts were 0.32 V off, where 0.25 was allowed and predicting no change gives 0.44. That supports a large change's direction, and not its size. The other quantities are unchecked. No measured shift was compared for Ba. No measured shift was compared for Po.", "limits": "There is no silicon channel, gate metal or fixed charge, and the layer was put at the interface by hand. The potentials have no explicit long-range electrostatics. PET-MAD's energies favour large dipoles more than r²SCAN's do, so it probably exaggerates differences between layers. The slab's free faces can set its gap. The melt's height is fixed by an assumed volume for each oxide, which the added thickness mostly repeats.", "note": "This is one small glass. Its step scatters from glass to glass by 0.6 to 1.2 V, depending on the layer, so only the mean of many is a prediction. A state's shares are as the DFT code divides it among the atoms, and another division would give other shares.", "zero_of_the_shifts": "The blank only adds HfO₂ to HfO₂, which should shift nothing, yet its vacuum step lies 0.26 ± 0.05 V from that of the stack with no layer, for an unknown cause. So the zero of these shifts is unsure by about that much, and those from the blank were mostly more negative than the measured ones.", "threshold_shift_of_all_cells_V": {"mean": -1.152, "standard_error": 0.073, "cells": 127, "mean_from_the_stack_with_no_layer": -0.888}, "r2SCAN": {"vacuum_step_hafnia_less_silica_eV": -0.466, "slab_gap_eV": 3.71, "highest_filled_state_shares": {"Si": 0.01, "O": 0.89, "Hf": 0.03, "Ba": 0.0, "Po": 0.07}, "lowest_empty_state_shares": {"Si": 0.02, "O": 0.48, "Hf": 0.09, "Ba": 0.02, "Po": 0.39}, "threshold_shift_V": -1.317, "largest_force_left_eV_per_angstrom": 0.424, "dopants": {"Ba": {"effective_coordination_number": 5.25, "oxygen_bond_angstrom": 2.752, "share_of_its_oxygens_on_Si": 0.61, "share_of_its_oxygens_on_Hf": 0.33}, "Po": {"effective_coordination_number": 3.94, "oxygen_bond_angstrom": 2.088, "share_of_its_oxygens_on_Si": 0.56, "share_of_its_oxygens_on_Hf": 0.25}}, "Si_O_Si_bridges": 40, "oxygens_on_one_Si": 16, "O_O_bonds": 0}, "structure_from_the_learned_potentials": {"cell_angstrom": [10.5, 10.5, 30.0], "elements": "Si Si Si O O Si O Si O O O O O Si O Si O Si O O O Si O O Si O O O O O Si Si Si O Si Si O Si O O O O Si O Si O O O O O Si Si O O O Si Si O O O Si O O Si O O O O O O O O O O Hf O Hf Hf Hf O O Hf O O O O O O Hf Hf O Hf Hf O O Hf Hf O O Hf Hf Hf O O O Hf O Hf O Hf Hf O O O O O Hf O O Hf O O O O O O O O O O Hf O O O O O Hf O O Hf O O O Hf O Ba O Po O O Po Po Po O O Ba O Ba O O Ba O O O", "tags": "01111111100001010101110111110010001100111110011111000000000100001001011121112222112112211221212212122121211122121112112211112121121122212122222111111111111111111111", "positions_angstrom": [[6.223, 4.49, 6.654], [5.862, 4.31, 9.715], [8.338, 2.749, 10.61], [2.199, 2.373, 11.102], [7.6, 1.083, 16.354], [1.243, 5.669, 10.846], [0.957, 5.012, 9.39], [9.844, 8.452, 16.975], [3.345, 3.102, 18.625], [4.187, 0.811, 6.004], [7.568, 8.087, 6.105], [6.368, 3.982, 8.182], [7.666, 4.291, 5.906], [4.394, 9.7, 11.335], [9.73, 7.758, 7.587], [3.966, 0.724, 15.155], [4.166, 2.169, 8.198], [2.682, 3.153, 14.177], [9.373, 4.705, 7.841], [7.885, 0.109, 13.868], [3.928, 1.182, 16.701], [7.643, 10.199, 15.452], [4.89, 8.663, 6.459], [9.687, 5.875, 19.017], [4.882, 8.583, 15.628], [5.52, 5.899, 9.934], [4.99, 10.067, 12.761], [7.135, 10.318, 11.014], [3.679, 10.112, 8.297], [10.27, 10.38, 7.314], [7.465, 0.163, 9.469], [9.988, 9.17, 8.328], [6.169, 7.696, 6.914], [6.127, 0.39, 8.479], [5.14, 7.434, 9.532], [3.23, 3.517, 11.373], [9.416, 6.224, 5.557], [9.2, 7.764, 6.052], [9.729, 3.428, 10.212], [2.643, 5.062, 11.355], [3.281, 3.795, 15.564], [0.008, 5.699, 11.916], [2.231, 8.379, 9.797], [8.571, 9.499, 9.005], [10.389, 3.931, 8.853], [2.823, 9.36, 10.982], [8.121, 1.652, 9.429], [7.137, 3.874, 10.642], [3.55, 7.616, 9.07], [10.194, 8.858, 12.595], [9.216, 4.729, 6.21], [3.746, 9.859, 6.677], [6.428, 7.874, 8.538], [5.076, 3.48, 6.049], [2.205, 9.547, 6.137], [0.645, 10.102, 5.981], [0.906, 2.618, 6.311], [0.977, 9.071, 8.948], [0.717, 1.18, 5.509], [4.608, 3.572, 10.436], [3.995, 2.358, 6.578], [5.842, 6.102, 6.616], [2.51, 2.918, 6.186], [4.596, 0.791, 8.96], [4.548, 0.648, 10.542], [0.59, 2.769, 7.931], [10.373, 3.712, 5.635], [4.466, 8.557, 17.186], [10.183, 8.895, 5.286], [3.778, 9.635, 14.996], [8.522, 2.084, 12.054], [3.768, 3.517, 12.964], [9.714, 4.57, 22.892], [4.358, 3.16, 20.927], [7.88, 4.751, 18.943], [8.898, 9.393, 16.024], [0.964, 0.435, 23.185], [6.213, 8.343, 24.282], [2.709, 3.096, 24.284], [6.213, 9.817, 22.893], [2.989, 0.36, 19.108], [9.983, 1.8, 20.527], [6.213, 1.844, 22.699], [1.104, 0.585, 21.086], [4.441, 8.352, 20.635], [4.461, 1.8, 24.657], [0.963, 1.805, 24.657], [4.436, 0.648, 21.102], [6.019, 1.811, 20.609], [9.713, 3.098, 24.284], [2.714, 9.82, 22.899], [9.629, 7.28, 20.505], [6.21, 3.095, 24.284], [1.142, 3.229, 20.88], [0.963, 7.053, 24.658], [9.716, 8.347, 24.286], [4.513, 9.496, 18.935], [2.714, 1.847, 22.699], [8.018, 8.541, 20.922], [4.463, 0.433, 23.184], [4.461, 5.681, 23.178], [7.862, 9.848, 19.414], [6.216, 7.093, 22.695], [4.497, 5.909, 21.08], [7.959, 1.8, 24.655], [1.165, 9.955, 19.103], [7.839, 4.162, 17.054], [2.719, 1.894, 20.494], [7.964, 7.05, 24.651], [0.962, 5.686, 23.181], [6.222, 7.246, 20.548], [0.959, 4.247, 24.711], [7.905, 5.912, 20.944], [9.679, 0.239, 19.265], [0.712, 9.313, 17.261], [4.462, 4.241, 24.705], [0.713, 4.575, 19.444], [2.705, 5.65, 19.23], [9.719, 1.849, 22.701], [2.714, 8.345, 24.284], [0.773, 8.458, 20.502], [5.424, 1.325, 14.673], [1.046, 1.801, 18.864], [7.934, 0.941, 20.979], [7.961, 4.242, 24.707], [6.064, 5.855, 18.99], [9.716, 9.82, 22.897], [9.098, 8.356, 18.479], [6.127, 0.486, 19.073], [6.212, 4.567, 22.892], [2.627, 7.246, 20.54], [6.39, 3.387, 19.398], [4.464, 7.048, 24.651], [2.712, 7.096, 22.697], [9.724, 7.099, 22.698], [6.382, 8.506, 18.993], [7.962, 5.682, 23.18], [0.864, 5.983, 21.025], [2.71, 4.569, 22.896], [7.963, 0.431, 23.184], [4.465, 9.49, 24.709], [7.962, 9.492, 24.71], [0.965, 9.495, 24.714], [4.531, 4.576, 19.557], [8.128, 6.575, 13.248], [2.356, 6.839, 16.716], [1.126, 3.418, 13.967], [6.391, 2.771, 16.18], [1.441, 7.242, 10.591], [2.63, 8.394, 18.904], [9.187, 7.415, 11.782], [2.11, 2.519, 17.1], [6.546, 1.097, 12.692], [2.774, 1.468, 14.302], [4.648, 7.144, 14.988], [0.548, 0.989, 12.492], [7.003, 3.559, 14.462], [5.651, 5.654, 13.314], [6.37, 9.222, 15.518], [1.071, 4.321, 17.465], [9.574, 4.938, 14.889], [5.226, 8.361, 10.85], [10.237, 7.068, 16.281], [9.304, 3.454, 19.648]]}, "structure_after_r2SCAN": {"cell_angstrom": [10.5, 10.5, 30.0], "elements": "Si Si Si O O Si O Si O O O O O Si O Si O Si O O O Si O O Si O O O O O Si Si Si O Si Si O Si O O O O Si O Si O O O O O Si Si O O O Si Si O O O Si O O Si O O O O O O O O O O Hf O Hf Hf Hf O O Hf O O O O O O Hf Hf O Hf Hf O O Hf Hf O O Hf Hf Hf O O O Hf O Hf O Hf Hf O O O O O Hf O O Hf O O O O O O O O O O Hf O O O O O Hf O O Hf O O O Hf O Ba O Po O O Po Po Po O O Ba O Ba O O Ba O O O", "tags": "01111111100001010101110111110010001100111110011111000000000100001001011121112222112112211221212212122121211122121112112211112121121122212122222111111111111111111111", "positions_angstrom": [[6.223, 4.49, 6.654], [5.862, 4.29, 9.724], [8.338, 2.726, 10.629], [2.204, 2.29, 10.992], [7.762, 0.552, 16.314], [1.307, 5.597, 10.858], [0.997, 4.968, 9.392], [9.832, 7.941, 16.651], [3.219, 2.385, 18.695], [4.187, 0.811, 6.004], [7.568, 8.087, 6.105], [6.368, 3.982, 8.182], [7.666, 4.291, 5.906], [4.373, 9.68, 11.304], [9.73, 7.758, 7.587], [4.017, 0.293, 15.098], [4.166, 2.169, 8.198], [2.68, 2.729, 14.178], [9.373, 4.705, 7.841], [7.844, -0.199, 13.746], [3.853, 0.726, 16.644], [7.77, 9.74, 15.303], [4.89, 8.663, 6.459], [9.687, 5.175, 19.073], [4.985, 8.163, 15.669], [5.5, 5.877, 9.909], [4.932, 10.028, 12.738], [7.107, 10.305, 11.002], [3.679, 10.112, 8.297], [10.27, 10.38, 7.314], [7.458, 0.154, 9.474], [9.988, 9.17, 8.328], [6.169, 7.696, 6.914], [6.127, 0.39, 8.479], [5.133, 7.414, 9.516], [3.232, 3.398, 11.38], [9.416, 6.224, 5.557], [9.2, 7.764, 6.052], [9.713, 3.426, 10.203], [2.677, 4.956, 11.405], [3.171, 3.307, 15.612], [0.089, 5.581, 11.941], [2.227, 8.334, 9.778], [8.571, 9.499, 9.005], [10.389, 3.931, 8.853], [2.803, 9.332, 10.953], [8.122, 1.64, 9.436], [7.147, 3.871, 10.646], [3.549, 7.597, 9.029], [10.146, 8.635, 12.519], [9.216, 4.729, 6.21], [3.746, 9.859, 6.677], [6.428, 7.874, 8.538], [5.076, 3.48, 6.049], [2.205, 9.547, 6.137], [0.645, 10.102, 5.981], [0.906, 2.618, 6.311], [0.977, 9.071, 8.948], [0.717, 1.18, 5.509], [4.641, 3.524, 10.48], [3.995, 2.358, 6.578], [5.842, 6.102, 6.616], [2.51, 2.918, 6.186], [4.596, 0.791, 8.96], [4.537, 0.638, 10.536], [0.59, 2.769, 7.931], [10.373, 3.712, 5.635], [4.523, 8.185, 17.204], [10.183, 8.895, 5.286], [3.928, 9.194, 14.932], [8.499, 2.055, 12.069], [3.736, 3.252, 12.976], [9.736, 3.708, 22.934], [4.389, 2.305, 20.932], [7.917, 3.979, 19.061], [9.175, 8.979, 15.524], [0.988, -0.427, 23.227], [6.236, 7.482, 24.324], [2.732, 2.235, 24.326], [6.236, 8.956, 22.935], [2.992, -0.35, 19.085], [9.977, 0.959, 20.55], [6.236, 0.983, 22.741], [1.133, -0.231, 21.1], [4.419, 7.502, 20.754], [4.484, 0.938, 24.699], [0.986, 0.944, 24.699], [4.497, -0.238, 21.087], [6.069, 0.981, 20.627], [9.736, 2.237, 24.326], [2.738, 8.958, 22.941], [9.675, 6.428, 20.674], [6.233, 2.234, 24.326], [1.155, 2.405, 20.863], [0.986, 6.192, 24.7], [9.739, 7.486, 24.328], [4.516, 8.777, 19.115], [2.736, 0.986, 22.741], [8.096, 7.681, 20.795], [4.486, -0.428, 23.226], [4.484, 4.82, 23.22], [7.855, 9.006, 19.272], [6.239, 6.232, 22.737], [4.517, 5.046, 21.12], [7.982, 0.939, 24.698], [1.184, 9.193, 19.081], [7.962, 3.5, 17.122], [2.725, 1.094, 20.528], [7.987, 6.189, 24.693], [0.985, 4.825, 23.224], [6.212, 6.416, 20.607], [0.982, 3.386, 24.753], [7.915, 5.052, 21.018], [9.708, -0.664, 19.369], [0.715, 8.645, 17.225], [4.485, 3.38, 24.747], [0.721, 3.799, 19.471], [2.72, 4.9, 19.248], [9.742, 0.988, 22.743], [2.737, 7.484, 24.326], [0.754, 7.617, 20.432], [5.49, 0.936, 14.74], [0.971, 0.975, 18.807], [7.956, 0.141, 20.996], [7.984, 3.381, 24.749], [6.078, 5.046, 19.04], [9.738, 8.958, 22.94], [8.759, 7.878, 17.881], [6.172, -0.274, 19.03], [6.235, 3.705, 22.934], [2.633, 6.445, 20.57], [6.421, 2.579, 19.415], [4.488, 6.187, 24.693], [2.735, 6.235, 22.739], [9.747, 6.238, 22.74], [6.296, 7.7, 19.1], [7.985, 4.82, 23.222], [0.904, 5.14, 21.09], [2.733, 3.708, 22.938], [7.986, -0.43, 23.226], [4.488, 8.628, 24.751], [7.985, 8.63, 24.752], [0.988, 8.634, 24.756], [4.538, 3.756, 19.589], [8.172, 6.25, 13.294], [2.4, 6.251, 16.692], [1.124, 2.935, 13.888], [6.522, 2.206, 16.272], [1.491, 7.169, 10.575], [2.688, 7.648, 18.942], [9.16, 7.135, 11.835], [2.042, 1.833, 17.114], [6.56, 0.957, 12.759], [2.858, 1.047, 14.194], [4.755, 6.698, 15.068], [0.565, 0.777, 12.33], [7.047, 3.05, 14.542], [5.774, 5.215, 13.432], [6.506, 8.757, 15.504], [0.98, 3.615, 17.485], [9.606, 4.392, 14.888], [5.212, 8.36, 10.811], [10.298, 6.535, 16.041], [9.336, 2.674, 19.706]]}, "run_times": ["melt and quench of 2 cells with the learned potential PET-MAD, 64 runs (164 atoms): 2,503 to 6,316 s each on 4 vCPUs (AMD EPYC, Intel Xeon).", "r²SCAN relaxation, 127 runs (164 atoms): 469 to 2,619 s each on 16 vCPUs (AMD EPYC, Intel Xeon).", "HSE06 single point, 4 runs (164 atoms): 750 to 1,124 s each on 16 vCPUs (AMD EPYC, Intel Xeon)."]}